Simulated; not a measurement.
{"formula": "Na3LaNp2Se6", "space_group": "C2/m", "property": "band gap", "method": {"name": "HSE06, without phonons or spin–orbit coupling", "program": "dft", "known_error": "We have no test on such magnets, and in our tests on four magnetic dioxides of actinides HSE06 missed the measured gap by 0.3 eV on average."}, "notes": ["The least direct gap is taken within one spin.", "Spin–orbit coupling, which is left out, splits a partly filled f shell, and may change this gap markedly.", "Coordinates of k are in the reciprocal axes of the conventional cell.", "The remaining notes are on the crystal's structure and ground state.", "A partly filled 5f shell has several states in r²SCAN, and a calculation can end in one that is up to 0.1 eV per atom above the lowest, with another gap and another ranking of the magnetic orders.", "The ground state's moments on neptunium are the spins alone, without the orbital moments that spin–orbit coupling brings. The real moments on neptunium, and their order, may be quite different, or they may vanish.", "r²SCAN puts the filled 5f levels of neptunium too high and the empty ones too low, so the real gap may be much wider than r²SCAN's.", "r²SCAN+rVV10 can choose the wrong magnetic order, or give one to a crystal that really has none."], "caution": "The crystal's structure or ground state is in some doubt; see the notes after the results.", "values": {"band_gap_eV": 1.46, "gap_type": "indirect", "valence_top_at": "Γ", "conduction_bottom_at": "zone-boundary point k = (0, 1, 0)", "least_direct_gap_eV": 1.93, "least_direct_gap_at": "zone-boundary point k = (0, 1, 0)", "band_gap_with_spin_orbit_eV": null}, "structure": {"cell": {"a": 7.411, "b": 12.836, "c": 7.264, "beta": 109.89}, "sites": [["Na", "2a", 0, 0, 0], ["Na", "4g", 0, 0.334, 0], ["La", "2d", 0, 0.5, 0.5], ["Np", "4h", 0, 0.1667, 0.5], ["Se", "4i", 0.2413, 0, 0.7401], ["Se", "8j", 0.2492, 0.3306, 0.7392]], "relaxed_in": "r²SCAN+rVV10", "starting_structure": "a calculated one from the Alexandria database"}, "ground_state": {"method": "r²SCAN+rVV10", "program": "dft", "energy_above_hull_meV_per_atom": 0, "band_gap_eV": 0.77, "band_gap_with_spin_orbit_eV": 0.54, "magnetic_order": "ferromagnetic", "kind_of_order_is_decided_in_this_method": false}, "notes_on_the_results": {"notes": ["Both edges belong to the majority spin.", "HSE06 with spin–orbit coupling isn't set up here for magnets. The change that the coupling makes in r²SCAN+rVV10 would leave a gap of 1.23 eV, but what it does to this partly filled shell there needn't hold in HSE06.", "The remaining notes are on the crystal's structure and ground state.", "The magnetic order is undecided, since the lowest states are too close to rank with confidence.", "The gap depends on the order: in r²SCAN+rVV10 and on the same k-points, another state, with opposed spins and no net moment, has a gap that is 0.33 eV wider."]}, "run_times": {"this_property": ["HSE06 single point with band energies, 2 runs (12 atoms, 3×3×3 k-mesh, bands at 6 k-points, spin-polarised): 8.7 to 15 min each on 16 vCPUs (Intel Xeon).", "PBEsol+U single point, 3 runs (12 atoms, 8 k-points, spin-polarised): 22 s to 4.5 min each on 4 vCPUs (Intel Xeon), summing to 6.4 min.", "PBEsol+U search for the lowest filling of the orbitals (12 atoms, 8 k-points, spin-polarised, light settings): 3.0 min on 4 vCPUs (Intel Xeon).", "Together these used 6.9 vCPU-hours."]}}